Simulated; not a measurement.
{"fragment": "CH4", "formula": "CH4", "covered_by": "Si*, 24 in the cell, or 15.6 a nm²", "face": "NbSi₂(10-12)", "about": "Part of a network of reactions for the thermal atomic layer deposition of NbSi2 on itself. The slab was cut from the crystal at rev-vdW-DF2's lattice (a = 4.810, c = 6.607 Å), and is 7.6 Å thick, with its lowest 52% of atoms held and Si outermost. In rev-vdW-DF2 it had the lowest surface energy, by only 1 to 3%, of 24 endings of 6 low-index faces that aren't polar, each in its smallest cell, at chemical potentials midway between those of the film's equilibria with its two neighbouring solids. In rev-vdW-DF2's tests of this slab with Cl, CO and an adatom, a finer k-mesh than the energies' moved an energy of adsorption by up to 0.006 eV (0.5%), a wider cell (where the site was the same) by 0.01 eV (1.0%), and more held layers by 0.03 eV (2.5%), where the percentages are of those energies' mean size.", "method": "Plane-wave PAW DFT in our DFT code. rev-vdW-DF2 made the structures and vibrations, from starts that learned potentials proposed, and r²SCAN+rVV10, optB88-vdW and RPBE are single points on those structures. optB88-vdW is close kin to rev-vdW-DF2, so their agreement shows little. RPBE has no dispersion, so it binds large fragments too weakly, to the slab and to each other. A star marks what is adsorbed. Energies are electronic, with no zero-point energy unless they say so. PET-MAD ran with D3 dispersion. The slab is Nb27Si60, with its lowest 45 atoms held, in a cell of 1.53 nm² by 27.5 Å, with a dipole correction. Its k-mesh is 2×2 shifted for structures and 3×3 shifted for energies, which are extrapolated from a Gaussian smearing of 0.2 eV. Each energy had a search for lower electronic states. rev-vdW-DF2's also tested for a magnet, and the other methods have spin only where it found one. In a bond or a structure the slab's atoms are marked (s) and the layer's (l), and z is from the slab's highest atom under the layer alone. Atoms count as bonded within 1.22 times the sum of their covalent radii plus 0.1 Å, and hollows of different stacking aren't told apart. Wavenumbers are with the slab held still, so by the reduced mass the stretch of a bond to one of its atoms is too low, by up to about half where that atom is much the lighter. The layer is held still too, so the stretch of a heavy atom's bond to one of its light atoms can be several times too low. The layer serves as the surface. Its atoms stay near their places in the lowest arrangement found in which all touch the slab, and none of the slab's moves by over about 1.8 Å. Each energy is taken against that layer alone. Whatever the equation names is added to the whole layer. Whether such a layer would form, or last at a process's temperature, isn't tested here.", "the_layer_alone_in_rev-vdW-DF2": {"copies_by_their_bonds": {"Si to 1 Nb and 1 Si": 9, "Si to 1 Si": 5, "Si to 1 Nb and 3 Si": 3, "Si to 2 Nb and 1 Si": 2, "Si to 2 Nb and 2 Si": 2, "Si to 2 Nb and 4 Si": 1, "Si to 1 Nb and 2 Si": 1, "Si to 2 Si": 1}, "contacts_of_bonding_length_between_copies": {"Si–Si": 39}, "it_rebuilds_the_face": "It moves atoms of the slab by up to about 0.9 Å."}, "known_errors": ["Against 9 binding energies of H, O and small molecules on Ru, Rh and Ir, derived from measurements, the mean absolute error was 0.33 eV (29% of the mean size) in rev-vdW-DF2, 0.49 (43%) in r²SCAN+rVV10, 0.33 (29%) in optB88-vdW and 0.29 (25%) in RPBE. In rev-vdW-DF2, all of them were too strong. RPBE's error is mostly that of NH₃ and two alkanes, which it binds too weakly or not at all. In rev-vdW-DF2, 7 differences between them of over 0.2 eV (0.61 on average) were 25% off, and 100% had the right sign. So rev-vdW-DF2 missed our pass mark (0.2 eV and 25%, with differences under 50% off and 85% right in sign). Trends between faces are barely tested. No measured case had a halogen, a precursor or a large ligand, or was on Mo or a compound.", "That check is of clean faces. Among spectators only two values were checked, water's binding among O on Ru and CO's barrier to burning among O on Rh (with 0.44 of a layer, against the measured 0.5), and the mean absolute error was 0.18 eV (20% of the mean size) in rev-vdW-DF2, 0.33 (37%) in r²SCAN+rVV10, 0.18 (21%) in optB88-vdW and 0.27 (30%) in RPBE. These are too few for a pass.", "A lower arrangement may exist. A fragment that is no step's reactant has seldom had such a start.", "Of 161 random states and tops on covered faces, a search twice as long from another seed found one lower by over 0.1 eV for 29 (18%), by 1.12 eV at most, and only a higher one for 25. It found one for 1 of the 2 that had none.", "In 14 random cases with no spin in the narrower cells, VASP's r²SCAN+rVV10 gave the saddles' heights over their two ends within 0.008 eV of this program's on average (1.0% of their mean size), and 0.04 eV at worst."], "search": "The learned potential PET-MAD relaxed 32 starts, and then 16 changes to the lowest. Another learned potential relaxed the lowest again, with more starts. DFT relaxed 5 of the proposed structures.", "reaction": "CH4(g) → CH4*", "its_energy_eV": {"covered": {"rev-vdW-DF2": -0.22, "r²SCAN+rVV10": -0.21, "optB88-vdW": -0.28, "RPBE": 0.11, "range": "0.39 eV, 190% of their mean size (0.07 eV without RPBE)", "signs": "differ, but only by RPBE's"}, "clean": {"rev-vdW-DF2": -0.14, "r²SCAN+rVV10": -0.14, "optB88-vdW": -0.18, "RPBE": 0.06}}, "rise_from_the_clean_face_eV": {"rev-vdW-DF2": -0.08, "r²SCAN+rVV10": -0.07, "optB88-vdW": -0.1, "RPBE": 0.06, "range": "0.16 eV, of values near zero (0.03 eV without RPBE)", "signs": "differ, but only by RPBE's"}, "in_rev-vdW-DF2": {"bonded": "no bond to the slab", "bonded_on_the_clean_face": "no bond to the slab", "bonds_to_the_slab_Å": "none, and the nearest contact is 3.21 Å", "own_bonds_Å": {"C1–H2": 1.1, "C1–H3": 1.1, "C1–H4": 1.1, "C1–H5": 1.1}, "bader_charge_e": -0.03, "bader_charges_e": {"C1": -0.01, "H2": -0.01, "H3": -0.01, "H4": -0.01, "H5": 0.01}, "work_function_eV": {"the_layer_alone": 4.73, "with_it": 4.7}, "wavenumbers_cm-1": "23 49 67 76 78 103 1275 1283 1283 1495 1497 2930 3032 3035 3050", "structure_Å": "C1 0.00 0.00 4.16; H2 -0.81 -0.74 4.17; H3 0.94 -0.49 3.86; H4 -0.25 0.80 3.45; H5 0.12 0.43 5.16"}, "doubts": ["Some of these results are doubtful; see the notes after them."], "notes_on_the_results": {"doubts": ["In rev-vdW-DF2 2 of 5 starts of CH4* didn't stay as they were. The lowest of those moved an atom of the surface by 1.8 Å, 0.63 eV below the given state, which may be short-lived.", "The layer itself may not last. In rev-vdW-DF2 a structure of it in which a copy rose out of contact with the slab lay 0.68 eV lower, and was set aside."]}, "run_times": ["a search for a fragment's layers with the learned potential PET-MAD (120 atoms): 4,608 s on 16 vCPUs (AMD EPYC).", "anneals by molecular dynamics, and relaxations with a learned potential, and not DFT (111 atoms): 106 s on one shared H100.", "relaxations with a learned potential, and not DFT, 2 runs (111 to 116 atoms): 2 to 14 s each on one shared H100.", "rev-vdW-DF2 relaxation of a slab in our DFT code, 12 runs (111 to 116 atoms): 88 to 1,491 s each on 16 vCPUs (AMD EPYC, Intel Xeon).", "rev-vdW-DF2 single point on a slab in our DFT code, with a search for lower electronic states, 4 runs (111 to 116 atoms): 32 to 546 s each on 16 vCPUs (AMD EPYC, Intel Xeon).", "a search for a fragment's poses with the learned potential PET-MAD (116 atoms): 247 s on 16 vCPUs (Intel Xeon).", "r²SCAN+rVV10 single point on a slab in our DFT code, with a search for lower electronic states, 2 runs (111 to 116 atoms): 495 to 578 s each on 16 vCPUs (Intel Xeon).", "optB88-vdW single point on a slab in our DFT code, with a search for lower electronic states, 2 runs (111 to 116 atoms): 116 to 296 s each on 16 vCPUs (Intel Xeon).", "RPBE single point on a slab in our DFT code, with a search for lower electronic states, 2 runs (111 to 116 atoms): 87 to 99 s each on 16 vCPUs (AMD EPYC, Intel Xeon).", "rev-vdW-DF2 force constants of an adsorbate by finite differences in our DFT code (116 atoms): 600 s on 16 vCPUs (AMD EPYC)."]}